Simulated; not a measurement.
{"formula": "LiNb2O5", "space_group": "Cmcm", "property": "band gap", "method": {"name": "HSE06, without phonons or spin–orbit coupling", "program": "dft", "known_error": "In our tests HSE06 closed several narrow gaps, of up to 0.3 eV, and an optical one of 0.75 eV. A zero can also be false where the real crystal has a lower symmetry."}, "notes": ["The calculation keeps the crystal's symmetry, so it could miss a gap that needs orbitals or charges to order, or atoms to pair."], "values": {"band_gap_eV": 0.0}, "structure": {"cell": {"a": 3.88, "b": 9.902, "c": 10.427}, "sites": [["Li", "4c", 0, 0.1774, 0.25], ["Nb", "8f", 0, 0.1374, 0.5741], ["O", "4c", 0, 0.7908, 0.25], ["O", "8f", 0, 0.0435, 0.1136], ["O", "8f", 0, 0.3149, 0.0533]], "relaxed_in": "r²SCAN", "starting_structure": "a calculated one from the Alexandria database"}, "ground_state": {"method": "r²SCAN", "program": "dft", "energy_above_hull_meV_per_atom": 50, "band_gap_eV": 0.0, "magnetic_order": "none"}, "run_times": {"this_property": ["HSE06 single point with band energies (16 atoms, 96 k-points, bands at 5 k-points): 1.9 min on 16 vCPUs (AMD EPYC).", "HSE06 single point (16 atoms, 96 k-points): 50 s on 16 vCPUs (AMD EPYC).", "Together these used 43 vCPU-minutes."]}}